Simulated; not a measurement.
{"material": "amorphous As₃₄S₃₄Se₃₂", "nominal_atomic_percent": {"As": 34.0, "S": 34.0, "Se": 32.0}, "how_its_cells_were_made": "A learned potential (a NEP) cooled 6 melts of about 100 atoms (starting temperature 1200 K) at 0.7 K/ps, under 0.3 GPa, and another, PET-MAD, annealed them. VASP, in r²SCAN+rVV10 without spin, then relaxed each glass's atoms and volume at 0 K. The melts were cooled under a load, which was chosen to bring six trial glasses near their measured densities. So fast a quench leaves more disorder than a real glass has, and the composition may really crystallise or unmix.", "cell": "Number 6 of 6. One cell's values scatter about the glass's.", "atoms_in_the_cell": {"As": 34, "S": 34, "Se": 32}, "structure": {"method": "A learned potential's quench, last relaxed in r²SCAN+rVV10 by our DFT code.", "cubic_cell_side_angstrom": 14.049, "positions_angstrom": {"As": [[4.51, 4.7, 3.11], [2.03, 5.61, 1.09], [12.58, 9.55, 8.65], [4.4, 1.38, 9.47], [1.21, 10.76, 6.0], [2.06, 6.17, 11.72], [6.62, 1.57, 12.0], [2.18, 12.62, 2.58], [5.89, 10.3, 4.78], [9.0, 12.01, 7.57], [6.34, 4.7, 13.07], [3.28, 7.35, 8.37], [11.65, 2.49, 9.21], [11.98, 2.84, 2.46], [5.56, 13.6, 3.47], [9.02, 5.17, 1.4], [0.17, 13.97, 5.3], [4.52, 0.0, 0.24], [8.57, 8.91, 12.55], [11.62, 7.44, 0.9], [6.98, 6.99, 3.72], [5.97, 7.4, 10.86], [10.17, 13.96, 1.44], [12.7, 12.19, 11.16], [9.71, 7.09, 8.79], [9.16, 1.16, 7.33], [1.51, 12.34, 12.64], [6.79, 11.81, 11.77], [13.54, 3.51, 5.24], [13.81, 9.68, 0.6], [3.8, 12.28, 9.68], [8.11, 4.6, 7.51], [0.89, 2.66, 10.07], [4.91, 3.53, 6.71]], "S": [[11.92, 10.13, 11.76], [0.1, 2.99, 3.09], [12.22, 11.6, 3.33], [7.09, 6.11, 0.64], [7.89, 2.59, 8.53], [12.61, 6.14, 2.5], [11.08, 12.23, 6.63], [9.1, 0.03, 3.46], [0.28, 1.81, 6.52], [12.95, 7.56, 9.71], [7.53, 9.45, 6.1], [3.27, 6.68, 13.53], [7.6, 9.01, 10.49], [12.22, 0.62, 2.07], [4.47, 1.7, 12.78], [5.36, 1.22, 1.97], [5.71, 13.52, 9.46], [4.35, 11.94, 2.42], [13.47, 12.96, 13.18], [10.36, 2.82, 11.1], [3.3, 10.47, 6.92], [2.81, 5.11, 8.69], [10.56, 5.77, 13.86], [6.32, 2.49, 5.25], [6.45, 9.06, 2.97], [13.45, 7.65, 13.61], [0.66, 11.38, 10.57], [2.6, 0.13, 10.07], [7.68, 2.95, 13.52], [11.16, 7.11, 10.56], [5.54, 7.29, 8.65], [7.22, 7.44, 5.93], [10.54, 8.87, 7.73], [3.24, 3.72, 1.5]], "Se": [[0.91, 8.87, 2.59], [9.64, 13.72, 9.19], [3.7, 1.53, 7.18], [7.69, 12.48, 2.86], [1.93, 10.2, 13.82], [13.08, 3.79, 13.26], [10.85, 11.61, 1.6], [3.99, 8.97, 5.44], [3.75, 4.79, 10.65], [11.27, 2.87, 4.8], [3.27, 6.76, 2.8], [9.95, 10.89, 12.47], [4.42, 11.31, 11.83], [9.33, 6.87, 3.11], [7.58, 13.62, 6.44], [1.05, 2.86, 12.54], [7.95, 3.98, 5.13], [2.47, 0.03, 4.46], [7.03, 10.36, 13.71], [7.38, 13.7, 13.23], [7.54, 5.55, 11.11], [2.55, 8.22, 10.47], [11.33, 10.63, 5.08], [13.2, 7.83, 3.78], [3.34, 4.64, 5.26], [13.3, 4.26, 9.37], [2.1, 0.21, 0.76], [10.45, 5.18, 7.44], [0.16, 8.81, 7.02], [13.3, 0.91, 9.91], [0.52, 12.62, 7.33], [11.46, 2.11, 12.86]]}}, "density": {"method": "The volume that VASP's r²SCAN+rVV10 gave after the learned potential's quench.", "known_error": "It was about 4% under the measured density in 32 chalcogenide glasses and films.", "g_per_cm3": 3.69}, "thermal_conductivity": {"method": "Calculated by the harmonic theory of Allen and Feldman, in r²SCAN+rVV10 without spin, by our plane-wave PAW DFT code. That relaxed the cell's atoms again at its volume, to 0.003 eV/Å, and found its force constants by perturbation theory, at 300 eV and Γ. They were interpolated to 4×4×4 wavevectors, with the long-ranged forces of the Born charges. A mode's diffusivity sums its couplings to the others by the heat flux, and we gave that sum's delta function a Gaussian's standard deviation of 0.49 meV, which is four spacings of the lower half of the modes. The modes have Bose–Einstein statistics, and the structure is frozen at every temperature. Anharmonicity, the long free paths of sound waves, any electrons' heat and a film's interfaces are left out.", "known_error": "It usually reads low, and it failed its check on changes. For about 35 chalcogenide glasses and films at room temperature, it gave a median of about 0.75 of the measured value, and 0.6 to 1.15 for eight in ten. Most bulk selenides read about 0.7, as did Ge₂Sb₂Te₅, the best-measured film, while one laboratory's films and two Te-rich glasses mostly read high. It followed the changes among bulk Ge–Ga–Se glasses, but among like tellurides it did worse than assuming none. Other temperatures are unchecked, and many such glasses soften or crystallise below 600 K.", "cautions": ["Some of these results are doubtful; see the notes after them."], "at_300_k_w_per_m_k": 0.152, "along_x_y_and_z_at_300_k_w_per_m_k": [0.153, 0.154, 0.149], "by_temperature_w_per_m_k": {"100 K": 0.136, "150 K": 0.145, "200 K": 0.149, "250 K": 0.151, "300 K": 0.152, "400 K": 0.153, "500 K": 0.154, "600 K": 0.154}, "notes_on_the_results": {"cautions": ["In this cell, some interpolated modes away from Γ are imaginary, and are left out."]}}, "dielectric_response": {"method": "Perturbation theory in r²SCAN+rVV10 by our DFT code, on one shifted k-point, with the ions' part from the harmonic modes at Γ. One soft mode can dominate that part in a cell.", "known_error": "These weren't checked against measurements, and defect levels in a quenched cell's gap can inflate them. In 99 chalcogenide cells the electronic constant was a median 6% above that of a method in VASP, and the static one 9%.", "electronic_dielectric_constant": 6.86, "static_dielectric_constant": 9.3, "mean_born_charges_e": {"As": 1.9, "S": -1.14, "Se": -0.81}}, "run_times": ["r²SCAN+rVV10 relaxation, perturbation theory with a field and Allen–Feldman sums in our DFT code (100 atoms): 842 s on 16 vCPUs (AMD EPYC)."]}